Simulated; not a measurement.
{"formula": "NaGa2Br3", "space_group": "I4/mmm", "property": "spin–orbit splittings at the band edges", "method": {"name": "r²SCAN with spin–orbit coupling", "program": "dft", "known_error": "In our tests on 11 semiconductors with no atom heavier than tellurium, r²SCAN's split-off energies were typically 5% under the measured ones (in Carrier and Wei, arXiv:cond-mat/0403409), while its gaps are usually too narrow, and its spin splittings have had only one test against measurement (Sakano et al., arXiv:1205.3005)."}, "notes": ["The bands, and so the gap, were made self-consistent with spin–orbit coupling, with no atom moved.", "The crystal has an inversion, which with time reversal keeps every level twofold, so no band's spins are split.", "Coordinates of k are in the reciprocal axes of the conventional cell.", "The remaining notes are on the crystal's structure and ground state.", "The gap of a halide in r²SCAN+rVV10 is typically 25 to 35% too narrow, by our tests."], "structure": {"cell": {"a": 4.32, "c": 18.42}, "sites": [["Na", "2a", 0, 0, 0], ["Ga", "4e", 0, 0, 0.3361], ["Br", "2b", 0, 0, 0.5], ["Br", "4e", 0, 0, 0.1559]], "relaxed_in": "r²SCAN+rVV10", "starting_structure": "a calculated one from the Alexandria database"}, "values": {"r²SCAN_gap_without_the_coupling_eV": 2.02, "r²SCAN_gap_with_the_coupling_eV": 2.01, "valence_top_at": "zone-boundary point k = (0.5, 0, 0.5)", "conduction_bottom_at": "zone-boundary point k = (0.5, 0, 0.5)", "valence_spin_splitting_meV": 0, "valence_spin_splitting_coefficient_α_eV_Å": 0, "conduction_spin_splitting_meV": 0, "conduction_spin_splitting_coefficient_α_eV_Å": 0}, "ground_state": {"method": "r²SCAN+rVV10", "program": "dft", "energy_above_hull_meV_per_atom": 147, "magnetic_order": "none"}, "notes_on_the_results": {"notes": ["Without the coupling, neither edge is a threefold level that lies clear of the other bands, so no split-off energy is given."]}, "run_times": {"this_property": ["r²SCAN single point, 2 runs (6 atoms): 8 s (64 k-points) and 10 s (243 k-points) on 4 vCPUs (Intel Xeon).", "r²SCAN single point with band energies, 3 runs (6 atoms, 64 k-points): from 7 s (bands at 11 k-points) to 16 s (bands at 55 k-points) on 4 vCPUs (Intel Xeon), summing to 31 s.", "r²SCAN+SOC single point with band energies (6 atoms, 64 k-points, with a search for the band edges over many further k-points): 9 s on 16 vCPUs (Intel Xeon).", "Together these used 5.7 vCPU-minutes."]}}